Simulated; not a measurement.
{"title": "A matched pair for the selective deposition of Ru: Ru(tmm)(CO)₃, with Si(nPr)(OMe)₃ as the inhibitor, on H-terminated Si and on SiO₂", "precursor": "Ru(tmm)(CO)₃ [tricarbonyl(trimethylenemethane)ruthenium]", "inhibitor": "Si(nPr)(OMe)₃ [trimethoxy(propyl)silane]", "co-reactant": "H₂ [hydrogen]", "series": ["Selective deposition: Ru(tmm)(CO)₃ [tricarbonyl(trimethylenemethane)ruthenium], after Si(nPr)(OMe)₃ [trimethoxy(propyl)silane], on two surfaces. The first is each member in turn, and the second is amorphous SiO₂ with 4.1 OH per nm²", "Selective deposition: Ru(tmm)(CO)₃ [tricarbonyl(trimethylenemethane)ruthenium], after each inhibitor, on two surfaces. The first is Si(100)-(2×1), with one H on each dimer atom, and the second is amorphous SiO₂ with 4.1 OH per nm²"], "method": "Plane-wave PAW DFT, on periodic slabs. Learned potentials quenched any glass and proposed the poses and paths, and r²SCAN+rVV10 refined the lowest, so it gives the structures, bond lengths and charges. The other functionals' energies are single points on those structures, with hybrids only where the slab has a gap. A lower pose or path may exist, and only a few sorts of first reaction were searched. On a layer those were up to three sorts at what is left of the surface, and one attack on the inhibitor.", "known_errors": "Such calculations failed our test of whether they predict a measured selectivity. A kinetic rule, which we fixed beforehand, turned their energies into a call of growth on one surface, on the other, or with no selectivity. It was right for 22 of 50 published cases (44%), where always saying “no selectivity” is right for 25. Of the 25 selective cases it got 6 and had 3 backwards, and it called 9 of the other 25 selective. Where all the functionals agreed it was right for 19 of 38. On 24 further cases it got 11, as does that same guess. This tests the slabs, the energies and that rule together, and says nothing of any one energy's accuracy. The simpler comparisons of rates that are given here weren't tested themselves, and neither they nor the methods' agreement should be read as a forecast of whether or where a film grows. Each surface is one small, ideal patch, which is taken to stay as it is. A rate is that of the most reactive site that was found, however scarce, so a face with few such sites can seem as reactive as one with many. Steps, grain boundaries, dirt, later reactions, the precursor's decomposition in the gas and the growth of nuclei are left out, so a ratio of first steps' rates isn't a film's selectivity. This method's transition states missed our check against measurements: r²SCAN+rVV10 put 18 of 19, mostly of small molecules on silicon and metals, lower against the gas than experiments do, and was off by 0.38 eV on average (76% of their mean size, or 3.7 decades in a rate at 250 °C), and rev-vdW-DF2 by 0.30 eV (59%). A second check judged r²SCAN+rVV10's mean errors by pass marks that we fixed beforehand. Its measurements are mostly of small molecules, and its desorptions mostly of weakly bound ones, near 200 K. The 55 free-energy barriers to desorption from metals were 22% off, mostly too high, which passes, but is no better than guessing one value for all (rev-vdW-DF2 was 30% off, mostly too low, and misses). Without Au and Ag r²SCAN+rVV10's error is 32%, which would miss. The 31 on bare oxides and graphite were 18% off, which passes (rev-vdW-DF2 was 29% off, and misses). The 20 prefactors of desorption were 1.5 decades off, mostly too high, which only just passes, but is no better than guessing one value for all. The 16 free-energy barriers to a first reaction on metals were 26% off, mostly too low, which misses (rev-vdW-DF2 was 26% off, mostly too low, and misses). The 14 free-energy barriers to a layer's decomposition on metals were 51% off, mostly too high, which misses, and is no better than guessing one value for all (rev-vdW-DF2 was 50% off, and misses). The worst was four times too high, in a perfect layer that left its fragments no free site, and 3 more layers gave no value. The 10 chances that a precursor reacts at a collision were 4.2 decades off, too high in 8, which misses, and is no better than guessing one value for all (rev-vdW-DF2 was 4.0 decades off, too high in 8, and misses). About half of those references are our estimates from the dose that saturates a face, whereas the calculation is for its best site. The 12 chances that H₂ or CH₄ reacts at a collision with a metal were 1.6 decades off, too high in 12, which passes (rev-vdW-DF2 was 1.0 decades off, too high in 10, and passes). The 43 full layers' densities were 27% off, which misses. On metals the outcome was right for 42 of 43 molecules that react on heating, and 18 of 27 that leave whole, which misses. Another 5 of its slowest cases hadn't ended. No rate was checked for a precursor of Mo, Ru or Hf, on a native oxide, or for any precursor on a layer. Our H-terminated Si(100) is taken to keep all its H, but a dimer's loss of H₂ costs only 2.2 eV on average in r²SCAN+rVV10. So a hot face has some bare dimers, whose reactions are left out, and can outweigh those that are given. The SiO₂ slab isn't in its lowest form. The values here count from the slab as it was prepared, unless they say otherwise.", "definitions": "Energies are electronic ones, in eV, with no zero-point term. A binding energy, a top and a reaction energy count from the surface and the molecule apart, and are negative where they lie lower. A reaction's top is its highest saddle, or what stands in for one, and its products may lie higher still. Its barrier is that top above the whole molecule's bound state, as it's given. No barrier was searched between that state and the gas or a path's start, so the desorption barrier is taken as the binding's size. A reaction's values are those of the site where its path was followed, and its product may lie lower at another. A table of the fastest reaction's rates takes each method's own fastest at each temperature. But on a layer each reaction's way in from the gas was followed too, and gives the top where it's the harder step. A layer's loss counts from the intact layer, with any co-reactant apart. It's that of one of the better-held molecules, so a weaker one may go sooner, and the last ones later. A method that has no value for it is given r²SCAN+rVV10's in the fates. Those and the uptakes are a freshly dosed layer's, before any co-reactant. A star marks what is bound to the surface, and ·H a molecule or ligand that has taken up a hydrogen.", "rates": {"about": "Rates are by transition-state theory, from each named method's energies on r²SCAN+rVV10's structures, with a value for each temperature. The spread is the range of the methods' logarithms. rev-vdW-DF2 and optB88-vdW are close kin, so their agreement shows little. Gases are ideal, with their translation, rigid rotation, symmetry number and spin. Calculated vibrations are r²SCAN+rVV10's harmonic ones, of the whole molecule and of the surface's light atoms that it engages. A small imaginary one counts as real, and any under 50 cm⁻¹ is raised to that. Estimated vibrations come from a rule of ours, which turns a gas's rigid motions into soft vibrations and is fitted to calculated ones, so their prefactors are only typical ones. On 919 calculated states, most of them outside that fit, it misses the free energy's thermal part by 12% on average (about 13-fold in a rate at 280 °C), and by far more with bulky ligands, so it's shifted to match a like calculated state where there is one. For a bulky precursor that is bonded or reacting on an insulator's layer, that shift instead comes from fits of ours to how tightly its structure is held, made on about 4,000 calculated states. With each face left out in turn, they miss those states' thermal part by 5% on average (about threefold in a rate at 250 °C). They're less sure in the most crowded states, and at a top that is no saddle. Every site is taken to cover 0.2 nm², to match the calculated one, to ignore its neighbours and to trap each molecule that strikes it while it's empty. Desorption follows from that by detailed balance. “At once” marks a constant over kT/h, about 10¹³ s⁻¹, where this theory fails and no spread is given. A reaction's rate is how fast an unreacted site is converted for good, if that were its only reaction. A product can fall back until its by-product leaves, or until a further step uses it up, which is assumed to take a second. Only the time that a site spends unreacted is counted, so a rate can exceed that step's. A layer's group that leaves as a molecule counts as lost only once it's in the gas. The rate includes the wait for a molecule, so it can't exceed the collisions, and methods that all reach that limit may still differ on the barrier. Tunnelling, other conformers and a weakly bound molecule's free gliding are left out, so the spread isn't the whole error. These are single steps on an ideal face, and not rates of growth.", "celsius": [150, 250, 350], "pressures_Pa": {"precursor": 10, "inhibitor": 100, "co-reactant": 100}}, "surfaces": {"H-terminated Si": {"is": "Si(100)-(2×1), with one H on each dimer atom", "note": "This is the flat monohydride, whereas a wafer that was last cleaned in HF is rougher and richer in H.", "slab's_band_edges_from_the_vacuum_eV": {"r²SCAN+rVV10": {"highest_filled": -5.24, "lowest_empty": -3.56}, "HSE06-D3(BJ)": {"highest_filled": -5.49, "lowest_empty": -3.37}}}, "SiO₂": {"is": "amorphous SiO₂ with 4.1 OH per nm²", "note": "This is one patch of 1.5 nm² of one glass, whose sites differ from each other and from other patches'. It has strained small rings, and hollows about 5 Å deep.", "its_form_here": "These are the values of another form of the surface, 0.02 eV below the prepared one in r²SCAN+rVV10, to which it relaxed once a molecule was taken off.", "slab's_band_edges_from_the_vacuum_eV": {"r²SCAN+rVV10": {"highest_filled": -7.92, "lowest_empty": -1.73}, "HSE06-D3(BJ)": {"highest_filled": -8.86, "lowest_empty": -1.55}}}}, "precursor_on_the_clean_surfaces": {"H-terminated Si": {"whole_molecule": {"held_by": "no bond or hydrogen bond, going by distances", "shortest_distances_Å": {"its C to the face's H": 2.86}, "binding_energy_eV": {"r²SCAN+rVV10": -0.39, "rev-vdW-DF2": -0.35, "optB88-vdW": -0.52, "HSE06-D3(BJ)": -0.49, "ωB97M-V": -0.49, "spread": "0.17 eV (44%)"}, "vibrations": "calculated", "desorption": {"log10_rate_constant_per_second": {"r²SCAN+rVV10": ["at once", "at once", "at once"], "rev-vdW-DF2": ["at once", "at once", "at once"], "optB88-vdW": [12.1, 13.0, "at once"], "HSE06-D3(BJ)": [12.4, "at once", "at once"], "ωB97M-V": [12.4, "at once", "at once"]}}}, "fastest_reaction_by_r²SCAN+rVV10_at_250_C": {"equation": "Si–H* + Ru(tmm)(CO)₃ → Si–Ru(CO)₃(tmm·H)*", "doubts": ["Some of these results are doubtful; see the notes after them."], "sort": "addition of the face's Si–H to its tmm ligand and its Ru", "lengths_at_its_top_Å": {"Si–H, parting": 1.78, "H–C, forming": 1.44, "Ru–Si, forming": 3.74}, "barrier_eV": {"rev-vdW-DF2": 1.53, "optB88-vdW": 1.59, "HSE06-D3(BJ)": 1.59, "ωB97M-V": 1.9}, "reaction_energy_eV": {"r²SCAN+rVV10": -1.5, "rev-vdW-DF2": -1.38, "optB88-vdW": -1.55, "HSE06-D3(BJ)": -1.73, "ωB97M-V": -1.71, "spread": "0.35 eV (23%)"}, "vibrations": "calculated and estimated", "log10_prefactor_per_second_at_250_C": 13.8, "notes_on_the_results": {"doubts": ["A constrained structure stands in for its transition state, so its rate is rough.", "Its reaction energy is that of a lower form of the product, to which no way was calculated."]}}, "other_reactions": [{"equation": "Ru(tmm)(CO)₃ → Ru(tmm)(CO)₂* + CO", "r²SCAN+rVV10": {"reaction_energy_with_the_by_product_in_the_gas_eV": 0.59}}]}, "SiO₂": {"cell": "1.45 nm², 101 atoms before the gas, 1×1 k-points and 540 eV", "whole_molecule": {"held_by": "1 hydrogen bond between its O and the face's H", "shortest_distances_Å": {"its O to the face's H": 2.04}, "bader_charge_of_the_bound_molecule_e": 0.04, "binding_energy_eV": {"r²SCAN+rVV10": -0.86, "rev-vdW-DF2": -0.73, "optB88-vdW": -1.06, "HSE06-D3(BJ)": -0.93, "ωB97M-V": -0.89, "spread": "0.33 eV (38%)"}, "vibrations": "calculated", "desorption": {"log10_prefactor_per_second_at_250_C": 17.6, "log10_rate_constant_per_second": {"r²SCAN+rVV10": [8.8, 10.5, 11.6], "rev-vdW-DF2": [10.3, 11.7, 12.7], "optB88-vdW": [6.3, 8.5, 9.9], "HSE06-D3(BJ)": [7.9, 9.8, 11.0], "ωB97M-V": [8.4, 10.2, 11.4], "spread": [4.0, 3.2, 2.8]}}}, "fastest_reaction_by_r²SCAN+rVV10_at_250_C": {"equation": "O–H* + Ru(tmm)(CO)₃ → O–Ru(CO)₃(tmm·H)*", "doubts": ["Some of these results are doubtful; see the notes after them."], "sort": "addition of the face's O–H to its tmm ligand and its Ru", "lengths_at_its_top_Å": {"O–H, parting": 1.51, "H–C, forming": 1.3, "Ru–O, forming": 3.41}, "bader_charge_of_the_gas's_atoms_at_its_end_e": 0.73, "barrier_eV": {"r²SCAN+rVV10": 1.03, "rev-vdW-DF2": 0.96, "optB88-vdW": 0.96, "HSE06-D3(BJ)": 1.05, "ωB97M-V": 1.02, "spread": "0.09 eV (9%)"}, "reaction_energy_eV": {"r²SCAN+rVV10": -1.23, "rev-vdW-DF2": -1.05, "optB88-vdW": -1.39, "ωB97M-V": -1.33}, "vibrations": "calculated", "log10_prefactor_per_second_at_250_C": 12.0, "notes_on_the_results": {"doubts": ["By r²SCAN+rVV10 at 250 °C its product mostly falls back, so its rate rests on the assumed further step, and would be higher if that is quicker.", "Its reaction energy is that of a lower form of the product, to which no way was calculated."]}}, "other_reactions": [{"equation": "Ru(tmm)(CO)₃ → Ru(tmm)(CO)₂* + CO", "doubts": ["Some of these results are doubtful; see the notes after them."], "r²SCAN+rVV10": {"reaction_energy_with_the_by_product_in_the_gas_eV": 0.93}, "notes_on_the_results": {"doubts": ["Its saddle is very loose, or another motion's."]}}]}}, "inhibitor_on_the_clean_surfaces": {"H-terminated Si": {"whole_molecule": {"held_by": "no bond or hydrogen bond, going by distances", "shortest_distances_Å": {"its H to the face's H": 2.25}, "binding_energy_eV": {"r²SCAN+rVV10": -0.48, "rev-vdW-DF2": -0.5, "optB88-vdW": -0.71, "HSE06-D3(BJ)": -0.63, "ωB97M-V": -0.6, "spread": "0.23 eV (48%)"}, "vibrations": "calculated", "desorption": {"log10_rate_constant_per_second": {"r²SCAN+rVV10": ["at once", "at once", "at once"], "rev-vdW-DF2": ["at once", "at once", "at once"], "optB88-vdW": [10.7, 12.1, 13.0], "HSE06-D3(BJ)": [11.6, 12.8, "at once"], "ωB97M-V": [11.9, "at once", "at once"]}}}, "fastest_reaction_by_r²SCAN+rVV10_at_250_C": {"equation": "Si–H* + Si(nPr)(OMe)₃ → Si–OMe* + SiH(nPr)(OMe)₂", "sort": "a swap of its OMe for the hydrogen of the face's Si–H", "lengths_at_its_top_Å": {"Si–H, parting": 1.68, "Si–O, forming": 1.84, "Si–H, forming": 1.78}, "barrier_eV": {"r²SCAN+rVV10": 1.24, "rev-vdW-DF2": 1.25, "optB88-vdW": 1.32, "HSE06-D3(BJ)": 1.28, "ωB97M-V": 1.36, "spread": "0.12 eV (10%)"}, "top_eV": {"r²SCAN+rVV10": 0.76, "rev-vdW-DF2": 0.74, "optB88-vdW": 0.61, "HSE06-D3(BJ)": 0.65, "ωB97M-V": 0.75, "spread": "0.15 eV (20%)"}, "reaction_energy_with_the_by_product_in_the_gas_eV": {"r²SCAN+rVV10": 0.34, "rev-vdW-DF2": 0.27, "optB88-vdW": 0.24, "HSE06-D3(BJ)": 0.31, "ωB97M-V": 0.32, "spread": "0.10 eV (29%)"}, "desorption_barrier_of_the_by_product_eV": {"r²SCAN+rVV10": 0.42, "rev-vdW-DF2": 0.4, "optB88-vdW": 0.58, "HSE06-D3(BJ)": 0.51, "ωB97M-V": 0.52, "spread": "0.18 eV (43%)"}, "vibrations": "calculated", "log10_prefactor_per_second_at_250_C": 9.6}, "log10_rate_of_the_fastest_reaction_per_site_per_second": {"r²SCAN+rVV10": [-13.3, -11.4], "rev-vdW-DF2": [-13.1, -11.2, -10.0], "optB88-vdW": [-11.5, -9.9], "HSE06-D3(BJ)": [-12.0, -10.3, -9.2], "ωB97M-V": [-13.2, -11.3, -10.0]}, "other_reactions": [{"equation": "Si(nPr)(OMe)₃ → Si(nPr)(OMe)₂* + OMe*, opening one of the face's Si–Si bonds", "r²SCAN+rVV10": {"reaction_energy_eV": 0.07}, "notes_on_the_results": {"doubts": ["At 250 °C its product mostly falls back."]}}]}, "SiO₂": {"cell": "1.45 nm², 101 atoms before the gas, 1×1 k-points and 540 eV", "whole_molecule": {"held_by": "2 hydrogen bonds between its O and the face's H", "shortest_distances_Å": {"its O to the face's H": 1.68}, "bader_charge_of_the_bound_molecule_e": 0.07, "binding_energy_eV": {"r²SCAN+rVV10": -1.42, "rev-vdW-DF2": -1.36, "optB88-vdW": -1.7, "HSE06-D3(BJ)": -1.54, "ωB97M-V": -1.47, "spread": "0.34 eV (24%)"}, "vibrations": "calculated", "desorption": {"log10_prefactor_per_second_at_250_C": 20.5, "log10_rate_constant_per_second": {"r²SCAN+rVV10": [4.8, 7.8, 9.9], "rev-vdW-DF2": [5.6, 8.5, 10.4], "optB88-vdW": [1.5, 5.2, 7.6], "HSE06-D3(BJ)": [3.4, 6.7], "ωB97M-V": [4.3, 7.4, 9.5]}}}, "fastest_reaction_by_r²SCAN+rVV10_at_250_C": {"equation": "O–H* + Si(nPr)(OMe)₃ → O–Si(nPr)(OMe)₂* + MeOH", "sort": "exchange of its OMe with the face's O–H", "lengths_at_its_top_Å": {"O–H, parting": 1.36, "Si–O, parting": 1.78, "H–O, forming": 1.08, "Si–O, forming": 2.09}, "barrier_eV": {"r²SCAN+rVV10": 1.37, "rev-vdW-DF2": 1.32, "optB88-vdW": 1.45, "HSE06-D3(BJ)": 1.47, "ωB97M-V": 1.46, "spread": "0.15 eV (11%)"}, "top_eV": {"r²SCAN+rVV10": -0.06, "rev-vdW-DF2": -0.04, "optB88-vdW": -0.26, "HSE06-D3(BJ)": -0.07, "ωB97M-V": -0.01, "spread": "0.25 eV"}, "reaction_energy_with_the_by_product_in_the_gas_eV": {"r²SCAN+rVV10": -0.9, "rev-vdW-DF2": -0.85, "optB88-vdW": -1.02, "HSE06-D3(BJ)": -1.0, "ωB97M-V": -0.91, "spread": "0.17 eV (19%)"}, "desorption_barrier_of_the_by_product_eV": {"r²SCAN+rVV10": 0.4, "rev-vdW-DF2": 0.32, "optB88-vdW": 0.43, "HSE06-D3(BJ)": 0.33, "ωB97M-V": 0.39, "spread": "0.11 eV (27%)"}, "vibrations": "calculated", "log10_prefactor_per_second_at_250_C": 12.0}, "log10_rate_of_the_fastest_reaction_per_site_per_second": {"r²SCAN+rVV10": [-3.7, -3.2, -3.2], "rev-vdW-DF2": [-3.4, -3.3, -3.3], "optB88-vdW": [-4.5, -1.6, -1.6], "HSE06-D3(BJ)": [-4.8, -3.0, -3.1], "ωB97M-V": [-4.7, -3.6, -3.6], "spread": [1.4, 2.0, 2.0]}}}, "inhibitor_layers": {"H-terminated Si": {"no_layer": "No layer was built, since by r²SCAN+rVV10 the whole molecule leaves within a second even at 100 °C, and no reaction that was found would leave a lasting product within an hour at 1 kPa and up to 400 °C."}, "SiO₂": {"form": "a layer of SiC₅H₁₃O₂ from Si(nPr)(OMe)₃, held by Si–O bonds, in place of some of the face's H (Si(nPr)(OMe)₃ + H* → SiC₅H₁₃O₂* + CH₄O)", "molecules_in_the_cell": 4, "molecules_per_nm2": 2.8, "height_Å": 4.7, "bonds_to_the_face": {"Si–O": {"for_each_molecule": 1.0, "mean_Å": 1.64}}, "hydrogen_bonds": {"the face's O–H to its O": {"for_each_molecule": 0.2, "mean_Å": 1.66}}, "share_of_the_face_hidden_from_above": 0.97, "widest_opening_from_above_Å": 0.7, "widest_opening_with_one_missing_Å": 4.2, "face's_protons_left_in_the_cell": {"O–H": 2}, "energy_of_adding_the_first_eV": {"r²SCAN+rVV10": -0.97, "rev-vdW-DF2": -0.94, "optB88-vdW": -1.12, "HSE06-D3(BJ)": -1.1, "ωB97M-V": -1.0, "spread": "0.18 eV (19%)"}, "loss_by_heat": {"equation": "C₅H₁₃O₂Si* + H* → C₃H₈ + C₂H₆O₂Si*", "doubts": ["The step C₅H₁₃O₂Si* + H* → C₃H₈ + C₂H₆O₂Si* uses up a cell's 2 remaining acidic H, so by itself it can take at most 2 of its 4 molecules, and only thins the layer.", "Some of these results are doubtful; see the notes after them."], "top_eV": {"r²SCAN+rVV10": 2.6, "rev-vdW-DF2": 2.54, "optB88-vdW": 2.65, "HSE06-D3(BJ)": 2.67, "ωB97M-V": 2.79, "spread": "0.25 eV (10%)"}, "reaction_energy_with_the_by_product_in_the_gas_eV": {"r²SCAN+rVV10": -0.63, "rev-vdW-DF2": -0.66, "optB88-vdW": -0.49, "HSE06-D3(BJ)": -0.66, "ωB97M-V": -0.55, "spread": "0.17 eV (27%)"}, "vibrations": "calculated", "log10_rate_per_molecule_per_second": {"r²SCAN+rVV10": [-17.2, -11.5, -7.6], "rev-vdW-DF2": [-16.5, -10.9, -7.1], "optB88-vdW": [-17.7, -11.9, -8.0], "HSE06-D3(BJ)": [-17.9, -12.1, -8.1], "ωB97M-V": [-19.4, -13.3, -9.1], "spread": [2.9, 2.4, 2.0]}, "notes_on_the_results": {"doubts": ["A stretch of its way has no located saddle, and a higher one may lie there.", "The step C₅H₁₃O₃Si* + H* → C₅H₁₄O₃Si uses up a cell's 2 remaining acidic H, so by itself it can take at most 2 of its 4 molecules, and only thins the layer.", "The layer is crowded, in that its weakest molecule gains 0.3 eV less than a lone one in r²SCAN+rVV10. Any one molecule's loss can relieve that, so a fast loss may only thin the layer."]}}, "loss_by_H₂": {"equation": "C₅H₁₃O₂Si* + H₂ → C₅H₁₄O₂Si + H*", "doubts": ["Some of these results are doubtful; see the notes after them."], "top_eV": {"r²SCAN+rVV10": 2.55, "rev-vdW-DF2": 2.5, "optB88-vdW": 2.57, "HSE06-D3(BJ)": 2.55, "ωB97M-V": 2.64, "spread": "0.14 eV (5%)"}, "reaction_energy_with_the_by_product_in_the_gas_eV": {"r²SCAN+rVV10": 2.1, "rev-vdW-DF2": 1.87, "optB88-vdW": 2.33, "HSE06-D3(BJ)": 1.99, "ωB97M-V": 2.19, "spread": "0.46 eV (22%)"}, "vibrations": "calculated", "log10_rate_per_molecule_per_second": {"r²SCAN+rVV10": [-28.0, -22.1, -18.1], "rev-vdW-DF2": [-27.4, -21.6, -17.6], "optB88-vdW": [-28.2, -22.2, -18.2], "HSE06-D3(BJ)": [-28.0, -22.1, -18.0], "ωB97M-V": [-29.0, -22.9, -18.7], "spread": [1.6, 1.3, 1.1]}, "notes_on_the_results": {"doubts": ["This is of H₂'s binding. No bound state of the whole molecule was found.", "The layer is crowded, in that its weakest molecule gains 0.3 eV less than a lone one in r²SCAN+rVV10. Any one molecule's loss can relieve that, so a fast loss may only thin the layer."]}}, "notes_on_the_results": {"doubts": ["By r²SCAN+rVV10 this form wouldn't be taken up in 100 s at 100 Pa and then stay for a second, between 100 and 300 °C, so the layer may not form."]}}}, "precursor_on_a_full_layer": {"SiO₂": {"note": "These take the layer as given, though r²SCAN+rVV10 doesn't show it to stay at 150 or 250 or 350 °C.", "cell": "1.45 nm², with 181 atoms in the slab and its layer, 1×1 k-points and a cutoff of 540 eV", "whole_molecule": {"held_by": "no bond or hydrogen bond, going by distances", "shortest_distances_Å": {"its H to an inhibitor's O": 2.31}, "height_of_its_Ru_above_the_undisturbed_layer's_highest_heavy_atom_Å": 2.4, "bader_charge_of_the_bound_molecule_e": -0.01, "binding_energy_eV": {"r²SCAN+rVV10": -0.45, "rev-vdW-DF2": -0.4, "optB88-vdW": -0.62, "HSE06-D3(BJ)": -0.46, "ωB97M-V": -0.5, "spread": "0.22 eV (49%)"}, "vibrations": "estimated", "desorption": {"log10_rate_constant_per_second": {"r²SCAN+rVV10": ["at once", "at once", "at once"], "rev-vdW-DF2": ["at once", "at once", "at once"], "optB88-vdW": [11.5, 12.7, "at once"], "HSE06-D3(BJ)": ["at once", "at once", "at once"], "ωB97M-V": [12.9, "at once", "at once"]}}}, "fastest_reaction_by_r²SCAN+rVV10_at_250_C": {"equation": "[C₅H₁₃O₂Si]* + Ru(tmm)(CO)₃ → [C₅H₁₃O₂Si]Ru(tmm)(CO)₂* + CO, where the inhibitor's group is in square brackets", "doubts": ["Some of these results are doubtful; see the notes after them."], "sort": "an attack at a lone pair of the inhibitor's O", "lengths_at_its_top_Å": {"Ru–C, parting": 2.89, "Ru–O, forming": 2.84}, "barrier_eV": {"r²SCAN+rVV10": 1.73, "rev-vdW-DF2": 1.77, "optB88-vdW": 1.65, "HSE06-D3(BJ)": 1.81, "ωB97M-V": 1.56, "spread": "0.25 eV (14%)"}, "reaction_energy_with_the_by_product_in_the_gas_eV": {"r²SCAN+rVV10": 1.23, "rev-vdW-DF2": 1.31, "optB88-vdW": 1.04, "HSE06-D3(BJ)": 1.27, "ωB97M-V": 0.89, "spread": "0.42 eV (34%)"}, "desorption_barrier_of_the_by_product_eV": {"r²SCAN+rVV10": 0.12, "rev-vdW-DF2": 0.07, "optB88-vdW": 0.14, "HSE06-D3(BJ)": 0.09, "ωB97M-V": 0.12, "spread": "0.07 eV (58%)"}, "vibrations": "estimated", "log10_prefactor_per_second_at_250_C": 13.0, "notes_on_the_results": {"doubts": ["Its saddle wasn't followed down to the reactants and the products."]}}, "log10_rate_of_the_fastest_reaction_per_site_per_second": {"r²SCAN+rVV10": [-16.6, -13.6, -11.5], "rev-vdW-DF2": [-17.6, -14.4, -12.2], "optB88-vdW": [-13.6, -11.2, -9.5], "HSE06-D3(BJ)": [-17.5, -14.3, -12.1], "ωB97M-V": [-13.9, -11.4, -9.6], "spread": [4.0, 3.2, 2.7]}}}, "precursor_on_a_layer_with_one_molecule_missing": {"SiO₂": {"note": "These take the layer as given, though r²SCAN+rVV10 doesn't show it to stay at 150 or 250 or 350 °C.", "cell": "1.45 nm², with 161 atoms in the slab and its layer, 1×1 k-points and a cutoff of 540 eV", "whole_molecule": {"held_by": "no bond or hydrogen bond, going by distances", "shortest_distances_Å": {"its H to the face's O": 2.3}, "height_of_its_Ru_above_the_undisturbed_layer's_highest_heavy_atom_Å": -0.2, "bader_charge_of_the_bound_molecule_e": -0.01, "binding_energy_eV": {"r²SCAN+rVV10": -0.84, "rev-vdW-DF2": -0.77, "optB88-vdW": -1.09, "HSE06-D3(BJ)": -0.84, "ωB97M-V": -0.88, "spread": "0.32 eV (38%)"}, "vibrations": "estimated", "desorption": {"log10_prefactor_per_second_at_250_C": 17.6, "log10_rate_constant_per_second": {"r²SCAN+rVV10": [10.6, 11.7], "rev-vdW-DF2": [9.7, 11.2, 12.2], "optB88-vdW": [6.0, 8.2, 9.7], "HSE06-D3(BJ)": [8.8, 10.5, 11.6], "ωB97M-V": [8.4, 10.2, 11.4]}}}, "log10_rate_of_the_fastest_reaction_per_site_per_second": {"r²SCAN+rVV10": [-11.2, -11.5, -9.8], "rev-vdW-DF2": [-13.8, -13.3, -11.3], "optB88-vdW": [-8.3, -9.0, -7.7], "HSE06-D3(BJ)": [-12.9, -12.6, -10.7], "ωB97M-V": [-10.4, -9.3, -8.0], "spread": [5.5, 4.3, 3.6]}, "other_reactions": [{"equation": "O–H* + Ru(tmm)(CO)₃ → O–Ru(CO)₃(tmm·H)*", "doubts": ["Some of these results are doubtful; see the notes after them."], "r²SCAN+rVV10": {"reaction_energy_eV": -0.36}, "notes_on_the_results": {"doubts": ["At 250 °C its product mostly falls back.", "Its saddle wasn't followed down to the reactants and the products."]}}, {"equation": "[C₅H₁₃O₂Si]* + Ru(tmm)(CO)₃ → [C₅H₁₃O₂Si]Ru(tmm)(CO)₂* + CO, where the inhibitor's group is in square brackets", "doubts": ["Some of these results are doubtful; see the notes after them."], "r²SCAN+rVV10": {"reaction_energy_with_the_by_product_in_the_gas_eV": 1.01}, "notes_on_the_results": {"doubts": ["Its saddle wasn't followed down to the reactants and the products."]}}]}}, "comparison": {"about": "These are calculated steps on ideal slabs, and no forecast of whether or where a film grows, even where the methods agree. A rule that we built on such steps called 22 of 50 published cases of selective deposition rightly (44%), where always saying “no selectivity” gets 25. What follows comes from the same states as the rates above. The precursor's uptake is how often an empty site gains it for at least a second. Where the bound molecule stays that long, every collision is assumed to count, less any that a calculated saddle before that state turns back. Otherwise it's the collisions times the chance of its likeliest reaction that leaves its central atom there. It has a range where a product can fall back or carry that atom off, or where the whole molecule, if it ignored its neighbours, would fill most sites but leaves within a second, as the further step that uses that state up takes a second or no time. Where r²SCAN+rVV10 has a by-product leave within that second, its calculated exit is the further step, and gives no range. By our own criterion the inhibitor stays where a lone molecule takes the layer's form within 100 s at 100 Pa, and then can't return to the gas within a second. A form that loses an H to a metal, or an acidic one to a bare metallic nitride's N or a metal's adsorbed O (whose hop to the metal is assumed), stays instead unless it's over 0.2 eV uphill in free energy, with that H adsorbed or gone as H₂ at 0.1 Pa, and always where we lack the H's energy. The layer is then taken to be complete, unless heat removes one of its molecules, or takes one over the top of a scission on a metal (other than a β hydrogen's), within a second, which may only thin it, and the precursor then has no rate. Nor has it where a form that wouldn't last crosses such a top, or loses one of two fragments other than H, sooner than it returns to the gas. Otherwise, where no form stays the surface is taken to be clean, though a few molecules may still break there, and where only another form does, whose layer wasn't calculated, the precursor has no rate. A layer is full by our own cut-off on what a further molecule gains, and a missing molecule's site is as it was before the inhibitor came. Further bonds, cross-links and reactions of a molecule's leftover ligands are left out, and only a few sorts of loss were searched. A form that has given off a by-product is assumed not to return, though on a hydroxylated oxide it might, by taking a neighbouring OH's proton.", "the_inhibitor's_fate": {"H-terminated Si": {"r²SCAN+rVV10": ["reacts too slowly to stay", "reacts too slowly to stay", "reacts too slowly to stay"], "rev-vdW-DF2": ["reacts too slowly to stay", "reacts too slowly to stay", "reacts too slowly to stay"], "optB88-vdW": ["reacts too slowly to stay", "reacts too slowly to stay", "reacts too slowly to stay"], "HSE06-D3(BJ)": ["reacts too slowly to stay", "reacts too slowly to stay", "reacts too slowly to stay"], "ωB97M-V": ["reacts too slowly to stay", "reacts too slowly to stay", "reacts too slowly to stay"]}, "SiO₂": {"r²SCAN+rVV10": ["reacts too slowly to stay", "reacts too slowly to stay", "reacts too slowly to stay"], "rev-vdW-DF2": ["reacts too slowly to stay", "reacts too slowly to stay", "reacts too slowly to stay"], "optB88-vdW": ["reacts too slowly to stay", "stays", "stays"], "HSE06-D3(BJ)": ["reacts too slowly to stay", "reacts too slowly to stay", "reacts too slowly to stay"], "ωB97M-V": ["reacts too slowly to stay", "reacts too slowly to stay", "reacts too slowly to stay"]}}, "log10_of_the_precursor's_uptake_on_H-terminated Si_over_that_on_SiO₂": {"without the inhibitor": {"r²SCAN+rVV10": ["-6.1 to -3.5"], "rev-vdW-DF2": [-9.1, "-6.9 to -5.2", "-5.4 to -1.9"], "optB88-vdW": [-11.9, "-9.2 to -7.5", "-7.3 to -3.9"], "HSE06-D3(BJ)": [-9.6, "-7.3 to -5.8", "-5.8 to -2.4"], "ωB97M-V": [-10.5, -7.7, "-6.3 to -4.2"]}}, "at_250_C": {"the inhibitor": "By r²SCAN+rVV10, on H-terminated Si the inhibitor reacts too slowly to stay, and on SiO₂ it reacts too slowly to stay. On SiO₂ the inhibitor would react in about 10^3.2 s, so a longer dose or a slightly lower barrier would leave some of it. By optB88-vdW, on SiO₂ it stays.", "without the inhibitor": "By r²SCAN+rVV10, on H-terminated Si the precursor is taken up by reacting (Si–H* + Ru(tmm)(CO)₃ → Si–Ru(CO)₃(tmm·H)*), at under 10^-10 s⁻¹. On H-terminated Si the top is no saddle, so the rate is rough. On SiO₂ the precursor is taken up by reacting (O–H* + Ru(tmm)(CO)₃ → O–Ru(CO)₃(tmm·H)*), at about 10^-4 s⁻¹. Its calculated uptake is at least tenfold faster on SiO₂ by all 5 methods."}}, "run_times": {"about": "Measured hours of all the calculations that this pair draws on, most of which other records share. A card is a GPU.", "programs": ["dft", "dft", "PET-MAD-S 1.6.0", "simple-dftd3 1.7"], "r²SCAN+rVV10": {"core_hours": 538.52}, "rev-vdW-DF2": {"core_hours": 23.36}, "optB88-vdW": {"core_hours": 22.84}, "HSE06-D3(BJ)": {"core_hours": 15.09, "card_hours": 0.34}, "ωB97M-V": {"core_hours": 69.89, "card_hours": 0.77}, "searches, and other runs": {"core_hours": 561.06, "card_hours": 0.31}}}